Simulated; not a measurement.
{"formula": "K2VPN4", "space_group": "I-4", "property": "orbital make-up of the electronic states", "method": {"name": "r²SCAN, with Löwdin's projections of the states", "program": "our DFT code", "known_error": "In our tests on 61 crystals, our DFT code and VASP agreed within 0.05 eV on a centre and 1 point on a share nine times in ten, but another choice of orbitals often changes a share by 10 to 60% of itself, and typically moves a centre by 0.1 eV, or by 0.3 for an early metal's d and 0.7 for a metal's p."}, "notes": ["Our DFT code projects the states on free atoms' orbitals, made orthogonal by Löwdin's method, and our own script averages over energy, so counts and shares are approximate.", "A shell's centre is the mean energy of the middle 80% of its filled states, over all its element's atoms, and its marks are the means around their 10% and 90% points. Its count includes its share of the bonds, so a formally empty shell has one too.", "What a shell has below the lowest energy that is counted, as in the 2s bands of N, O and F, is left out, so its count can be short.", "Energies are from the valence-band top, and states are counted down to −12 eV, or −17 for K 3p. A shell may have gaps between its marks, so its centre is a mean and needn't be a level. Weight in a distant band can pull a mark far out, and the centre too.", "The shares of the highest filled and the lowest empty state are means over any states that are degenerate with them. Those within 0.3 eV can differ, since a flatter band nearby can outweigh that state.", "The rest of the states lies in shells that aren't named, such as most elements' outer s, or in no orbital, as between the atoms. Most metals' empty p shells aren't projected on, so their neighbours' counts and shares take in part of that weight.", "The remaining notes are on the crystal's structure and ground state.", "The gap in r²SCAN is typically 20 to 30% too narrow, by our tests."], "values": {"filled_shells": {"K 3p": {"electrons_per_atom": 6.0, "centre_eV": -13.95, "lower_mark_eV": -14.3, "upper_mark_eV": -13.7}, "V 3d": {"electrons_per_atom": 3.3, "centre_eV": -3.91, "lower_mark_eV": -6.5, "upper_mark_eV": -1.6}, "P 3p": {"electrons_per_atom": 1.1, "centre_eV": -5.79, "lower_mark_eV": -6.1, "upper_mark_eV": -3.8}, "N 2p": {"electrons_per_atom": 4.3, "centre_eV": -3.24, "lower_mark_eV": -6.3, "upper_mark_eV": -0.8}}, "shares_within_0.3_eV_of_the_valence_band_top_percent": {"N 2p": 95, "V 3d": 2, "the rest": 3}, "shares_within_0.3_eV_of_the_conduction_band_bottom_percent": {"V 3d": 70, "N 2p": 13, "P 3p": 6, "the rest": 11}, "shares_of_the_highest_filled_state_percent": {"N 2p": 98, "the rest": 2}, "shares_of_the_lowest_empty_state_percent": {"V 3d": 73, "N 2p": 9, "P 3p": 8, "the rest": 10}}, "structure": {"cell": {"a": 5.468, "c": 7.749}, "sites": [["K", "2a", 0, 0, 0], ["K", "2c", 0, 0.5, 0.25], ["V", "2b", 0, 0, 0.5], ["P", "2d", 0, 0.5, 0.75], ["N", "8g", 0.0621, 0.2624, 0.6307]], "relaxed_in": "r²SCAN", "starting_structure": "a calculated one from the Open Quantum Materials Database"}, "ground_state": {"method": "r²SCAN", "program": "our DFT code", "energy_above_hull_meV_per_atom": 0, "magnetic_order": "none"}, "notes_on_the_results": {"notes": ["The highest energy at which K 3p holds most of the states is −13.71 eV, and the next band begins 5.15 eV above that."]}, "run_times": {"this_property": ["Our DFT code, r²SCAN single point with density of states (8 atoms, 7×7×7 k-mesh, 14×14×14 k-mesh for the density of states): 33 s on 16 vCPUs (Intel Xeon)."]}}